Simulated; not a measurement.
{"formula": "NaCa4AgSn2", "space_group": "R-3m", "property": "band gap", "method": {"name": "HSE06, without phonons or spin–orbit coupling, but for the values that name the coupling", "program": "dft", "known_error": "In our tests HSE06 closed several narrow gaps, of up to 0.3 eV, and an optical one of 0.75 eV. A zero can also be false where the real crystal has a lower symmetry."}, "structure": {"cell": {"a": 5.411, "c": 26.561}, "sites": [["Na", "3a", 0, 0, 0], ["Ca", "6c", 0, 0, 0.1318], ["Ca", "6c", 0, 0, 0.3836], ["Ag", "3b", 0, 0, 0.5], ["Sn", "6c", 0, 0, 0.2577]], "relaxed_in": "r²SCAN", "starting_structure": "a calculated one from the Alexandria database"}, "values": {"band_gap_eV": 0.0, "band_gap_with_spin_orbit_eV": 0.0}, "ground_state": {"method": "r²SCAN", "program": "dft", "energy_above_hull_meV_per_atom": 4, "band_gap_eV": 0.0, "band_gap_with_spin_orbit_eV": 0.0, "magnetic_order": "none"}, "notes_on_the_results": {"notes": ["When HSE06 is made self-consistent with spin–orbit coupling, any gap is still under 0.05 eV."]}, "run_times": {"this_property": ["HSE06 single point with band energies (8 atoms, 64 k-points, bands at 4 k-points): 28 s on 16 vCPUs (Intel Xeon).", "HSE06+SOC single point with band energies (8 atoms, 64 k-points, bands at 3 k-points): 4.9 min on 16 vCPUs (Intel Xeon).", "Together these used 85 vCPU-minutes."]}}